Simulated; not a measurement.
{"formula": "Cu3Pt3Te8", "space_group": "R-3m", "property": "optical response and colour of a metal", "method": {"name": "r²SCAN+rVV10", "program": "dft", "known_error": "In our tests on 21 metals, its reflectance near 633 nm missed the measured one by 4 percentage points in the median, but by 19 to 28 in copper, TiN and AuAl₂, and in an earlier test by 38 in VN."}, "notes": ["The spectrum is that of independent particles, without local fields or spin–orbit coupling. The free electrons' damping isn't calculated, but taken as 0.1 eV. The transitions between bands are smeared by 0.1 eV, and their lifetimes, which would smooth peaks and dips, are left out.", "A reflectance is a flat surface's at normal incidence, and the colour is that of its mirror reflection in daylight. They and ε are means over polarisations. The film is free-standing and has that mean ε, and the sunlight is AM1.5G. The sphere is far smaller than the wavelength, and a value for a range is a mean over photon energy.", "r²SCAN+rVV10 puts the filled d bands of Cu too high, so any transitions from them begin too low, in a true metal by some tenths of an eV.", "The lowest plasmon is taken as the first energy at which ε₁ rises through zero with an ε₂ under 2, or under 5 if that zero is sharp. The strongest peak of energy loss can lie far higher. Over 8 eV ε₁ often grazes zero, so the plasmon can be many eV wide, and another zero could have counted. Its energy hasn't been tested against measurement."], "values": {"unscreened_plasma_energy_of_free_electrons_eV": 2.8, "least_unscreened_plasma_energy_over_polarisations_eV": 2.51, "polarisation_of_plasmon_and_onset": "across c", "lowest_plasmon_eV": 17.41, "interband_onset_eV": null, "reflectance_percent": {"450 nm": 47, "550 nm": 50, "633 nm": 49, "650 nm": 50}, "permittivity_at_633_nm": {"ε1": 2.3, "ε2": 17}, "interband_ε2": {"0.5 eV": 27, "0.75 eV": 20, "1 eV": 21, "1.25 eV": 19, "1.5 eV": 21, "2 eV": 17, "3 eV": 8.8, "5 eV": 10}, "colour_CIELAB": {"L*": 76, "a*": -3, "b*": 2, "C*": 4}, "sunlight_absorbed_by_an_opaque_piece_percent": 50, "daylight_through_a_10_nm_film_percent": 27, "width_of_hyperbolic_range_eV": 0.0, "absorption_of_a_small_sphere_in_water_um2_per_um3": {"400 to 700 nm": 19, "700 to 1350 nm": 5.6}, "mean_interband_ε2_from_800_to_2500_nm": 21}, "structure": {"cell": {"a": 7.947, "c": 18.743}, "sites": [["Cu", "3a", 0, 0, 0], ["Cu", "6c", 0, 0, 0.3845], ["Pt", "9d", 0.5, 0, 0.5], ["Te", "6c", 0, 0, 0.242], ["Te", "18h", 0.155, 0.845, 0.0854]], "relaxed_in": "r²SCAN+rVV10", "starting_structure": "a calculated one from the Alexandria database"}, "ground_state": {"method": "r²SCAN+rVV10", "program": "dft", "energy_above_hull_meV_per_atom": 66, "magnetic_order": "none"}, "notes_on_the_results": {"notes": ["The free electrons' plasma energy is 2.80 eV (2.9 across c and 2.5 along c). The plasmon is given for light polarised across c, where the crystal conducts best. That polarisation's ε₁ first rises through zero at 0.76 eV, but with an ε₂ of 16 that is too damped to count as a plasmon. The lowest zero that is sharp, or has little loss, is the plasmon at 17.41 eV.", "Up to 8 eV, the mean ε₂ of the transitions between bands has a local peak of 11 at 4.6 eV. For light polarised across c, the ε₂ of the transitions between bands is already over 1 at 0.3 eV, the lowest energy that is looked at, so no onset is given. A clear window, in which it stays under 1 just above the plasmon, is looked for only where the plasmon lies under 5 eV.", "Between 0.5 and 5 eV, a small sphere of it in water absorbs with its most prominent peak at 3.32 eV, where its cross-section for each volume is 41 μm² per μm³ and ε is 0.00 + 6.2i. The sphere's plasmon needs ε₁ near −3.5 and a small ε₂.", "From 5.03 eV to 5.53 eV, ε₁ is negative for one polarisation and positive for another, and that is the widest of several such stretches. But to count as hyperbolic it has to be larger in size than ε₂ in both, and no such range is 0.05 eV wide. Within that stretch it comes nearest at 5.28 eV, where ε is −1.1 + 9.6i across c and 1.1 + 9.3i along c."]}, "run_times": {"this_property": ["r²SCAN+rVV10 single point with independent-particle optics (14 atoms, 6×6×6 k-mesh, 232 bands, k·p interpolation between the k-points): 99 s on 16 vCPUs (Intel Xeon)."]}}